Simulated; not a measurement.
{"formula": "CaLaNiZn", "space_group": "Amm2", "property": "electric field gradients and quadrupole couplings", "method": {"name": "r²SCAN", "program": "our DFT code", "known_error": "In our tests on 74 crystals, 83 quadrupole couplings of various elements lay typically 10% from the measured ones, and within 25% four times in five, though small ones can be far off."}, "notes": ["The gradients are for atoms at rest. Vzz is the tensor's principal value of largest size. A coupling is the size of eQVzz/h, for the isotope's tabulated quadrupole moment Q (Stone, IAEA, INDC(NDS)-0833, 2021).", "The gradient at Ni is less sure than the known error says. In our repeats of gradients over 0.3 × 10²¹ V/m² that passed our other checks, our DFT code's and VASP's sizes differed by over a quarter at 17 of 48 sites of Ni and 12 of 44 of Ir, against 4% of all others."], "caution": "Some of these results are doubtful; see the notes after them.", "values": {"sites": {"Ca": {"Vzz_1e21_V_per_m2": 1.18, "asymmetry": 0.2, "isotope": "43Ca", "quadrupole_coupling_size_MHz": 1.16, "highest_NQR_line_MHz": 0.248}, "La": {"Vzz_1e21_V_per_m2": 4.02, "asymmetry": 0.49, "Vzz_axis": "along a", "isotope": "139La", "quadrupole_coupling_size_MHz": 20.0, "highest_NQR_line_MHz": 4.18}, "Ni": {"Vzz_1e21_V_per_m2": -5.83, "asymmetry": 0.62, "isotope": "61Ni", "quadrupole_coupling_size_MHz": 22.8, "highest_NQR_line_MHz": 12.1}, "Zn": {"Vzz_1e21_V_per_m2": 4.44, "asymmetry": 0.49, "isotope": "67Zn", "quadrupole_coupling_size_MHz": 13.1, "highest_NQR_line_MHz": 3.77}}}, "structure": {"cell": {"a": 4.009, "b": 4.054, "c": 12.005}, "sites": [["Ca", "2a", 0, 0, 0], ["La", "2b", 0.5, 0, 0.2812], ["Ni", "2a", 0, 0, 0.7185], ["Zn", "2b", 0.5, 0, 0.5838]], "relaxed_in": "r²SCAN", "starting_structure": "a calculated one from the Alexandria database"}, "ground_state": {"method": "r²SCAN", "program": "our DFT code", "energy_above_hull_meV_per_atom": 41, "magnetic_order": "none"}, "notes_on_the_results": {"notes": ["At Ca, Ni and Zn, a coarser mesh of k-points may change the gradient by up to a quarter, or by 0.04 × 10²¹ V/m² where it is small."]}, "run_times": {"this_property": ["Our DFT code, r²SCAN single point with electric field gradients, 2 runs (4 atoms): 36 s (4,200 k-points) and 51 s (10,584 k-points) on 16 vCPUs (AMD EPYC)."]}}